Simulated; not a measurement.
{"formula": "Ca3MgMnO6", "space_group": "R-3c", "property": "Bader charges", "method": {"name": "r²SCAN+U (U = 1.7 eV on Mn), with Bader's analysis of the density", "program": "our DFT code", "known_error": "In our tests on over 100 crystals, our DFT code's and VASP's mean charges of an element differed by 0.01 e in the median, and by about 0.3 e at most, in perchlorates, where our DFT code's match a calculation with all the electrons."}, "notes": ["A Bader charge is not an oxidation state: in a salt it's usually smaller, and in an alloy it also counts how the atoms share the space.", "Our own script averages the atoms' charges, and gives any maximum of the density on a bond between two like atoms of a non-metal or metalloid to those atoms.", "The remaining notes are on the crystal's structure and ground state.", "In our tests on oxides, the gap in r²SCAN with a U missed measured ones by 0.5 eV on average, and was about as often too wide as too narrow.", "r²SCAN+U can choose the wrong magnetic order, or give one to a crystal that really has none."], "values": {"mean_charges_e": {"Ca": 1.58, "Mg": 1.74, "Mn": 1.93, "O": -1.4}, "mean_basin_volumes_Å3": {"Ca": 11.3, "Mg": 4.8, "Mn": 6.4, "O": 13.5}}, "structure": {"cell": {"a": 9.13, "c": 10.518}, "sites": [["Ca", "18e", 0.3632, 0, 0.25], ["Mg", "6a", 0, 0, 0.25], ["Mn", "6b", 0, 0, 0], ["O", "36f", 0.025, 0.1774, 0.3905]], "relaxed_in": "r²SCAN+U (U = 1.7 eV on Mn)", "starting_structure": "a guess, made by putting other elements into another crystal's structure, and relaxing or resizing it with learned potentials"}, "ground_state": {"method": "r²SCAN+U", "program": "our DFT code", "energy_above_hull_meV_per_atom": 0, "magnetic_order": "antiferromagnetic"}, "run_times": {"this_property": ["Our DFT code, r²SCAN+U single point with Bader charges (22 atoms, 175 k-points, spin-polarised): 26 s on 16 vCPUs (AMD EPYC)."]}}